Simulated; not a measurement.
{"formula": "Na6Be8O11", "space_group": "P-1", "property": "Bader charges", "method": {"name": "r²SCAN, with Bader's analysis of the density", "program": "our DFT code", "known_error": "In our tests on over 100 crystals, our DFT code's and VASP's mean charges of an element differed by 0.01 e in the median, and by about 0.3 e at most, in perchlorates, where our DFT code's match a calculation with all the electrons."}, "notes": ["A Bader charge is not an oxidation state: in a salt it's usually smaller, and in an alloy it also counts how the atoms share the space.", "Our own script averages the atoms' charges, and gives any maximum of the density on a bond between two like atoms of a non-metal or metalloid to those atoms.", "The remaining notes are on the crystal's structure and ground state.", "The gap in r²SCAN is typically 20 to 30% too narrow, by our tests."], "values": {"mean_charges_e": {"Na": 0.88, "Be": 1.74, "O": -1.75}, "mean_basin_volumes_Å3": {"Na": 8.7, "Be": 1.5, "O": 17.5}}, "structure": {"cell": {"a": 5.204, "b": 6.379, "c": 8.228, "alpha": 103.01, "beta": 94.43, "gamma": 103.22}, "sites": [["Na", "2i", 0.0337, 0.2584, 0.5812], ["Na", "2i", 0.1949, 0.7701, 0.7822], ["Na", "2i", 0.2208, 0.3866, 1.0003], ["Be", "2i", 0.1658, 0.9751, 0.1524], ["Be", "2i", 0.4447, 0.429, 0.3638], ["Be", "2i", 0.4642, 0.735, 0.2549], ["Be", "2i", 0.4763, 0.1364, 0.4493], ["O", "1a", 0, 0, 0], ["O", "2i", 0.2136, 0.7462, 0.149], ["O", "2i", 0.2589, 0.1723, 0.3115], ["O", "2i", 0.3311, 0.6124, 0.4914], ["O", "2i", 0.3633, 0.0501, 0.613], ["O", "2i", 0.4273, 0.4762, 0.7814]], "relaxed_in": "r²SCAN", "starting_structure": "a measured one from the Crystallography Open Database"}, "ground_state": {"method": "r²SCAN", "program": "our DFT code", "energy_above_hull_meV_per_atom": 4, "magnetic_order": "none"}, "run_times": {"this_property": ["Our DFT code, r²SCAN single point with Bader charges (25 atoms, 144 k-points): 11 s on 16 vCPUs (AMD EPYC)."]}}